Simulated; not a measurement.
{"formula": "ZrAu3Zn2", "space_group": "P-3m1", "property": "plasma frequency and Fermi velocity", "method": {"name": "r²SCAN", "program": "The DFT code and BoltzTraP2 26.3.1", "known_error": "In our tests on 28 metals, its plasma frequencies missed the measured ones by 13% in the median and were mostly too high, most of all in the magnets Fe and FeSn, at 1.7 and 2.6 times the measured."}, "notes": ["BoltzTraP2 interpolated the bands from 846 irreducible k-points. The sums over the Fermi surface are at 300 K, without spin–orbit coupling. The plasma frequency is Drude's, unscreened. All electrons are taken to have one mean free path λ, which isn't calculated. Correlations that make electrons heavier are left out."], "values": {"plasma_frequency_eV": 4.04, "rms_fermi_velocity_1e5_m_per_s": 5.22, "resistivity_times_mean_free_path_1e-16_ohm_m2": 17.5, "lowest_plasma_frequency_eV": 3.53, "highest_plasma_frequency_eV": 4.27, "resistivity_times_mean_free_path_along_best_axis_1e-16_ohm_m2": 16.0, "resistivity_times_mean_free_path_along_worst_axis_1e-16_ohm_m2": 21.6}, "structure": {"cell": {"a": 4.539, "c": 11.547}, "sites": [["Zr", "2d", "1/3", "2/3", 0.1739], ["Au", "2c", 0, 0, 0.2737], ["Au", "2d", "1/3", "2/3", 0.4279], ["Au", "2d", "1/3", "2/3", 0.928], ["Zn", "1a", 0, 0, 0], ["Zn", "1b", 0, 0, 0.5], ["Zn", "2d", "1/3", "2/3", 0.6731]], "relaxed_in": "r²SCAN", "starting_structure": "a calculated one from the Alexandria database"}, "ground_state": {"method": "r²SCAN", "program": "dft", "energy_above_hull_meV_per_atom": 29, "magnetic_order": "none"}, "notes_on_the_results": {"notes": ["The plasma frequency is 4.27 eV in the ab plane and 3.53 along c, with a root mean square of 4.04. On their own k-mesh, these sums have 0.39 states per eV and atom at the Fermi level.", "The resistivity times λ is 16.0 × 10⁻¹⁶ Ω m² in the ab plane and 21.6 along c, with a harmonic mean of 17.5."]}, "run_times": {"this_property": ["r²SCAN single point with band energies (12 atoms, 243 k-points, bands at 50 k-points): 20 s on 4 vCPUs (AMD EPYC).", "r²SCAN single point with band energies, 6 runs (12 atoms, 243 k-points): from 10 s (bands at 119 k-points) to 30 s (bands at 846 k-points) on 16 vCPUs, summing to 2.1 min.", "BoltzTraP2, band interpolation and Boltzmann transport, 4 runs (12 atoms, 8 bands): from 6 s (50 irreducible k-points) to 9 s (846 irreducible k-points) on 4 vCPUs (Intel Xeon), summing to 29 s.", "Together these used 37 vCPU-minutes."]}}